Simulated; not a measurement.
{"formula": "Li2Nd2Ge3", "space_group": "Cmcm", "property": "surface energy and work function", "of": {"face": "(1 0 0)", "termination": "Li2Nd2Ge3, with Li2Nd2Ge3 at 2.22 Å beneath it as cut"}, "method": {"name": "r²SCAN on a slab", "program": "our DFT code", "known_error": "In our r²SCAN tests, work functions were 0.2 eV too low on average and up to 0.7 (37 faces of 16 crystals), and five elements' mean surface energies within 21% of measurement; compounds' are untested."}, "notes": ["The surface stress is rough: in our test on one face of a metal, it went from 0.8 to 1.9 N/m with the mesh and the thickness.", "The cut breaks 21.6 Nd–Ge (3.13 to 3.33 Å), 6.2 Li–Ge (2.63 Å) and 6.2 Li–Nd (3.16 Å) bonds per nm², for the two new faces together.", "The slab is bare and stoichiometric. A learned potential (PET-OMat) chose its cut and starting positions, from which r²SCAN relaxed it. A reconstruction may have been missed, and no other thickness was tried.", "The remaining notes are on the crystal's structure and ground state.", "Nd is calculated as trivalent, with its 4f electrons held in the core, so their moment and levels are left out. Its PAW file is pslibrary's, regenerated with an added f projector that was set by agreement with VASP."], "values": {"surface_energy_J_per_m2": 1.3, "work_function_eV": 3.59, "tensile_surface_stress_averaged_over_directions_N_per_m": 0.0, "outer_atoms_move_out_from_slab_middle_A": {"Nd": -0.15, "Ge": {"least": -0.15, "greatest": 0.05}, "Li": 0.24}}, "structure": {"cell": {"a": 4.441, "b": 18.715, "c": 6.928}, "sites": [["Li", "8f", 0, 0.1907, 0.0615], ["Nd", "4c", 0, 0.3419, 0.25], ["Nd", "4c", 0, 0.5525, 0.25], ["Ge", "4c", 0, 0.7201, 0.25], ["Ge", "8f", 0, 0.0614, 0.5683]], "relaxed_in": "r²SCAN", "starting_structure": "a measured one from the Crystallography Open Database", "slab": {"atoms": 70, "thickness_A": 11.1, "surface_cell": {"a": 6.93, "b": 18.71, "gamma": 90.0}}}, "ground_state": {"method": "r²SCAN", "program": "our DFT code", "energy_above_hull_meV_per_atom": 0, "magnetic_order_without_4f_moments": "none"}, "run_times": {"this_property": ["The learned potential PET-OMat, first guess at the structure, which DFT may not use (14 atoms): 7 s on 4 vCPUs (AMD EPYC).", "The learned potential PET-OMat, screening and relaxations of candidate slabs, 4 runs (at most 112 atoms): from 52 s (1 face) to 4.2 min (14 faces) on 16 vCPUs, summing to 7.1 min.", "Our DFT code, r²SCAN relaxation in a fixed cell, 4 runs (cell with vacuum): from 1.9 min (28 atoms, 36 k-points, 7 steps) to 2.5 min (70 atoms, 12 k-points, 6 steps) on 16 vCPUs (Intel Xeon), summing to 9.3 min.", "Our DFT code, r²SCAN single point, 8 runs: from 40 s (14 atoms, 780 k-points) to 4.1 min (56 atoms, 56 k-points, cell with vacuum) on 16 vCPUs (Intel Xeon), summing to 13 min.", "Together these used 7.9 vCPU-hours.", "These runs were for 4 cuts of its faces together."]}}